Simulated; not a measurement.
{"formula": "BaH2", "space_group": "Pnma", "property": "spin–orbit splittings at the band edges", "method": {"name": "r²SCAN with spin–orbit coupling", "program": "dft", "known_error": "In our tests on 11 semiconductors with no atom heavier than tellurium, r²SCAN's split-off energies were typically 5% under the measured ones (in Carrier and Wei, arXiv:cond-mat/0403409), while its gaps are usually too narrow, and its spin splittings have had only one test against measurement (Sakano et al., arXiv:1205.3005)."}, "notes": ["The bands, and so the gap, were made self-consistent with spin–orbit coupling, with no atom moved.", "The crystal has an inversion, which with time reversal keeps every level twofold, so no band's spins are split.", "Coordinates of k are in the reciprocal axes of the conventional cell.", "The remaining notes are on the crystal's structure and ground state.", "The gap in r²SCAN is typically 20 to 30% too narrow, by our tests."], "caution": "The crystal's structure or ground state is in some doubt; see the notes after the results.", "structure": {"cell": {"a": 6.806, "b": 4.147, "c": 7.867}, "sites": [["Ba", "4c", 0.2394, 0.25, 0.1136], ["H", "4c", 0.3545, 0.25, 0.4292], ["H", "4c", 0.4712, 0.25, 0.8197]], "relaxed_in": "r²SCAN", "starting_structure": "a measured one from the Crystallography Open Database"}, "values": {"r²SCAN_gap_without_the_coupling_eV": 3.3, "r²SCAN_gap_with_the_coupling_eV": 3.3, "valence_top_at": "near k = (0.25, 0, 0)", "conduction_bottom_at": "near k = (0.41, 0.35, 0)", "valence_spin_splitting_meV": 0, "valence_spin_splitting_coefficient_α_eV_Å": 0, "conduction_spin_splitting_meV": 0, "conduction_spin_splitting_coefficient_α_eV_Å": 0}, "ground_state": {"method": "r²SCAN", "program": "dft", "energy_above_hull_meV_per_atom": 0, "magnetic_order": "none"}, "notes_on_the_results": {"notes": ["Without the coupling, neither edge is a threefold level that lies clear of the other bands, so no split-off energy is given.", "The remaining notes are on the crystal's structure and ground state.", "Learned potentials relaxed some other structures of this formula and put them higher, and DFT didn't calculate them, so one may still be lower."]}, "run_times": {"this_property": ["r²SCAN+SOC single point with band energies (12 atoms, 54 k-points, with a search for the band edges over many further k-points): 9 s on 16 vCPUs (AMD EPYC)."]}}